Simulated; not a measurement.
{"formula": "Cu3(SeO3)2Cl2", "space_group": "C2/m", "property": "magnetic ordering temperature, exchange couplings and magnons", "method": {"name": "r²SCAN+U+rVV10 (U = 3 eV on Cu) fit to collinear orders' energies, with a classical Monte Carlo", "program": "The DFT code and UppASD 6.0.2", "known_error": "Our tests had too few crystals with such spins to give its error."}, "notes": ["The couplings are from the energies of collinear orders, with the relaxed crystal held. 24 runs were made, in cells of up to 26 atoms. The k-meshes have 24 to 48 points.", "Without a U, this fit gave KCuF₃ five times its measured temperature, so with spins on Cu its temperatures may be far too high.", "The Curie–Weiss temperature is much rougher than an ordering temperature, and can have the wrong sign where couplings compete.", "A coupling's neighbours are the number of such pairs that an atom of its first site has, on average.", "With the same couplings, quantum spins S would have mean-field and Curie–Weiss temperatures (S + 1)/S times as large as these classical ones.", "With a U the couplings and magnons may still be too strong. Classical spins order too low, which can hide that in the temperature.", "An element's sites are numbered as they come in the structure.", "The remaining notes are on the crystal's structure and ground state.", "In our tests on ten oxides and oxychlorides of divalent Cu, the gap in r²SCAN with a U missed measured ones by 0.4 eV on average, and was from 1.0 too narrow to 0.4 too wide.", "r²SCAN+U+rVV10 can choose the wrong magnetic order, or give one to a crystal that really has none."], "caution": "Some of these results are doubtful; see the notes after them.", "values": {"neel_temperature_K": null, "mean_field_temperature_K": 205, "curie_weiss_temperature_K": -273, "model_keeps_the_order": true, "magnon_bandwidth_meV": 156, "mean_spins_with_what_they_induce_μB": {"Cu1": 1.0, "Cu2": 1.0}, "chief_couplings": [{"pair": "Cu1–Cu2", "distance_Å": 3.52, "neighbours": 4, "spins": "opposed", "J_meV": -22.2}, {"pair": "Cu1–Cu1", "distance_Å": 6.19, "neighbours": 2, "spins": "parallel", "J_meV": -2.7}, {"pair": "Cu2–Cu2", "distance_Å": 6.19, "neighbours": 2, "spins": "parallel", "J_meV": -6.5}, {"pair": "Cu2–Cu2", "distance_Å": 7.03, "neighbours": 2, "spins": "parallel", "J_meV": -0.8}]}, "structure": {"cell": {"a": 8.951, "b": 6.189, "c": 7.529, "beta": 111.29}, "sites": [["Cu", "2a", 0, 0, 0], ["Cu", "4i", 0.4226, 0, 0.1712], ["Se", "4i", 0.1575, 0, 0.734], ["Cl", "4i", 0.2889, 0, 0.3711], ["O", "4i", 0.3527, 0, 0.8667], ["O", "8j", 0.0812, 0.1912, 0.8506]], "relaxed_in": "r²SCAN+U+rVV10 (U = 3 eV on Cu)", "starting_structure": "a measured one from the Crystallography Open Database"}, "ground_state": {"method": "r²SCAN+U+rVV10", "program": "dft", "energy_above_hull_meV_per_atom": 6, "magnetic_order": "antiferromagnetic"}, "notes_on_the_results": {"notes": ["They are fitted to E = −Σ J e·e over pairs of unit vectors, so a positive J favours parallel spins. There are 14 couplings, out to 7.0 Å, which take in those of longer bonds. Of the couplings, 10 are too small to tell from none, and taken as none. The fit misses the energies by 0.50 meV per spin, where those energies span 60 meV per spin.", "All of one atom's couplings add up to: Cu1 +83.5, Cu2 +29.9 meV. In such a sum each counts as positive where it favours this order. In the model, parallel spins lie 59 meV per spin above this order, with the structure held.", "In the model this order is stable against every small turn, so no spiral, canting or other order lies lower.", "In a classical Monte Carlo (UppASD) it orders at 4.1 K, against 205 K in mean field. Its couplings of over a twentieth of the strongest join the spins only into chains. The Monte Carlo's figure then rests on what little holds the order together, and on the shape of the sample that was simulated, so it isn't given as a value. Whether and where the real crystal orders would also depend on quantum fluctuations and on the anisotropy, which is left out.", "The magnons are from linear spin-wave theory without anisotropy, and a softer mode lies below the long waves, so no speed is given for them."]}, "run_times": {"this_property": ["r²SCAN+U+rVV10 single point, 21 runs (26 atoms, spin-polarised): from 10 s to 47 s (both of those: 24 k-points) on 16 vCPUs, summing to 5.8 min.", "r²SCAN+U+rVV10 single point, 3 runs (13 atoms, 48 k-points, spin-polarised): 16 to 39 s each on 4 vCPUs (AMD EPYC), summing to 84 s.", "UppASD, classical Heisenberg Monte Carlo temperature scan with the model's ground state and spin waves (6 spins and 18 couplings per cell, supercells of some thousands of spins): 53 s on 16 vCPUs (AMD EPYC).", "Together these used 1.9 vCPU-hours."]}}